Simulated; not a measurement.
{"formula": "Sr3Al2Ge2", "space_group": "Immm", "property": "dilute substitutional solute", "of": {"solute": "P"}, "method": {"name": "r²SCAN supercell, relaxed in a fixed cell and corrected for its strain", "program": "dft", "known_error": "In pure non-magnetic metals, plain r²SCAN missed 22 measured heats of solution by 0.13 eV on average and up to 0.5, 32 changes of volume by 0.6 Å³ and up to 3.8, with transition metals' the worst, and 18 bindings with a vacancy by 0.07 eV and up to 0.2, and all three heats at saturation were 0.3 to 0.7 eV too high; no compound was checked."}, "notes": ["One atom of P took the place of one of Ge or Al or Sr in a supercell of 56 atoms that repeats every 9.7 Å, and the atoms were relaxed in the fixed cell. Each of four unlike sites was calculated.", "An element's sites are numbered in the order in which the structure lists them."], "values": {"replaces": "Ge", "heat_of_solution_from_its_element_eV": -1.97, "chemical_potential_of_the_replaced_atom_for_that_heat_from_its_element_eV": -1.37, "heat_of_solution_at_saturation_eV": 0.62, "change_of_volume_Å3_per_solute_atom": -10.1}, "structure": {"cell": {"a": 4.234, "b": 4.87, "c": 19.234}, "sites": [["Sr", "2a", 0, 0, 0], ["Sr", "4j", 0.5, 0, 0.1844], ["Al", "4i", 0, 0, 0.4336], ["Ge", "4j", 0.5, 0, 0.3595]], "relaxed_in": "r²SCAN", "starting_structure": "a calculated one from the Materials Project"}, "ground_state": {"method": "r²SCAN", "program": "dft", "energy_above_hull_meV_per_atom": 0, "magnetic_order": "none"}, "notes_on_the_results": {"notes": ["Its heat of solution on Ge is −1.97 eV, counted from black P (space group Cmce; measured enthalpies usually start from red P or else from white P, which lies higher), so dissolving it gives off heat. That is for the growth of the host that favours the solute most, with a chemical potential, counted from the element at 0 K, of −1.37 eV for Ge, in equilibrium with solid Sr₂Ge from the Materials Project and solid SrAl₂ from the Materials Project. The heat would be −0.76 eV on Al, 0.78 eV on Sr2 and 0.85 eV on Sr1, in the growth that favours each. So those differences needn't be site preferences. The P prefers the site of Ge to that of Al by 1.32 eV where the host is grown poorest in Ge, the site of Ge to that of Al by 0.78 eV where it is poorest in Al, and the site of Ge to that of Al by 0.60 eV where it is poorest in Sr. At saturation the heat on Ge is 0.62 eV, with chemical potentials, counted from the elements at 0 K, of −2.32 eV for P and −1.09 eV for Ge, in equilibrium with solid Sr₃AlP₃ (structure by analogy), solid SrAl₄ from the Materials Project and solid Sr₃P₂ from the Materials Project. That heat depends on how stable solid Sr₃AlP₃ really is, for which only a predicted structure was used. The higher the heat at saturation, the less dissolves.", "With the P on Ge, relaxing moves the nearest atoms: 2 Al by 0.03 Å inwards. The P ends 0.04 Å off the site, and as nearest neighbours has 2 Al at 2.50 Å. By the cell's stress and the host's bulk modulus, each atom of P would shrink the crystal by 10.1 Å³, or 36% of a mean atom's volume. This state has no moments, and no run started with one on the solute.", "On Al the P would change the volume by −11.8 Å³, and has 1 Al at 2.52 Å and 2 Ge at 2.60 Å. On Sr2 it would change the volume by −0.9 Å³, ends 1.49 Å off the site, and has 1 Al at 2.39 Å and 1 Ge at 2.40 Å. On Sr1 it would change the volume by −9.5 Å³, ends 1.51 Å off the site, and has 4 Al at 2.64 Å and 1 Sr at 2.92 Å.", "No site between the atoms was calculated. Each cell was relaxed again after the P had been pushed 0.3 Å off its place, so that no symmetry could hold it. That lowered the cell's energy by 0.18 eV for the lone P on Sr2 and 2.71 eV for the lone P on Sr1, and the results above are for those forms. A lower form may still have been missed. Zero-point motion and the entropy of vibrations are left out."]}, "run_times": {"this_property": ["Choice of a supercell: 3 s on 16 vCPUs (AMD EPYC).", "r²SCAN single point, 9 runs: from 26 s (7 atoms, 864 k-points) to 5.5 min (56 atoms, 108 k-points) on 16 vCPUs (AMD EPYC), summing to 18 min.", "r²SCAN relaxation in a fixed cell, 14 runs (56 atoms, 16 k-points): from 30 s (4 steps) to 2.5 min (11 steps) on 16 vCPUs (AMD EPYC), summing to 16 min.", "Together these used 9.0 vCPU-hours.", "Its runs, timed or not, include those on the perfect crystal, but not any shared ones behind its elements' energies and its competing phases."]}}